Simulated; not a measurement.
{"material": "amorphous Ti₀.₈Ho₀.₂O₁.₉ on Si", "family": "amorphous insulators on silicon, germanium and other cubic channels", "design": {"channel": "Si", "host": "Ti", "guest": "Ho", "share": 0.2, "nitrogen": 0}, "what": "one periodic stack of amorphous Ti₀.₈Ho₀.₂O₁.₉ and Si(001), with two interfaces", "formula": "Ho8Ti32O92Si88", "method": "A stack is periodic, with two abrupt interfaces on Si(001), and has no native oxide, interlayer, hydrogen or fixed charge. The insulator has just enough extra anions to take the electrons of the faces' cut bonds. The insulator was melted and quenched between the faces by the learned potential PET-MAD, with every mass set to 25 u, under restraints that keep the channel whole, its back bonds free of anions, the anions apart and the film unpolarised. Then r²SCAN relaxed it for up to about eight steps at one k-point, with the channel's inner planes held, and lined up the two sides by the potentials at their atoms. The insulator's edges are medians over 6 cells of the glass alone, which PET-MAD quenched and r²SCAN relaxed. They are from PBE0 with 1/ε∞ of exact exchange, in one snapshot of PET-MAD's zero-point and 300 K vibrations. The channel's edges are HSE06's at r²SCAN's lattice, with the valence edge raised as spin–orbit coupling raises r²SCAN's. The code is our DFT code, but for the channel's lattice and spin–orbit shift and the glass's ε∞, which are VASP's.", "check_against_measurements": {"summary": "This method failed its check, against internal photoemission from one group on 12 channels and photoemission from seven groups on silicon. Between channels, a change in the insulator's conduction edge over the channel's valence edge was 0.68 eV off (root mean square), where 0.5 was allowed and predicting no change gives 0.70. A change of insulator was 0.69 eV off for electrons, against 0.64, and 0.87 for holes, against 0.92. Without silica, both were about twice as far off as predicting no change. Against internal photoemission, the conduction edges of insulators other than silica lay 0.5 eV too low on silicon, on average, and 0.5 eV too high on germanium. Barriers for holes were 0.7 eV too high on average, and Al₂O₃'s and HfO₂'s on silicon 0.9 to 2.3 eV too high. Nine of the alloy channels weren't compared, SiGe among them. The channel's gap, which the barrier for electrons subtracts, is unchecked, as are the density, the permittivity and the bonds.", "properties": {}}, "known_limit": "Where our DFT code holds a lanthanide's 4f shell in the core, it uses pslibrary's PAW files with an added f projector. That projector was set by agreement with VASP, so a repeat in VASP isn't wholly independent.", "caveats": ["The potential feels no long-range field, and it sets where the ions near the interface end up, and so the interface's dipole. Melting eight pairs again in r²SCAN moved their mean barriers by up to 0.7 eV, and the standard errors leave that out.", "A stack has a gap if r²SCAN gives it over 0.3 eV at its one k-point. The others are averaged in, and the mean is unsound if they are the majority.", "The learned potential treated Ho as Y. DFT has Ho with its 4f shell in the core, so the edges leave out any 4f levels.", "By our own rule, a cell is partly crystallised if its cations' strongest Bragg peak is over half a perfect crystal's. Glassy ones have 0.15 to 0.4 of it, and some lie between.", "The hybrid's gaps of these glasses can miss those of real films by about 2 eV either way. Silica's is 9.9 eV against a measured 8.9 (Afanas'ev and Stesmans, 2000)."], "against_photoemission": "This very pair wasn't compared. In the check's TiO₂ on Si, the barrier for holes is 1.13 eV above one group's measured value. This design may miss by another amount.", "this_stack": {"electron_barrier_ev": null, "hole_barrier_ev": null, "r2scan_gap_at_one_k_point_ev": 0.214}, "mean_of_all_stacks": {"electron_barrier_ev": null, "hole_barrier_ev": null, "percent_with_a_gap": 20.0}, "partly_crystallised": false, "strongest_bragg_peak_of_the_cations": 0.209, "mean_atom_of_the_channel_faces": {"bonds_to_insulator_anions": 2.0, "bonds_to_insulator_cations": 0.0, "bonds_along_the_face": 0.0, "share_with_under_four_bonds": 0.0}, "largest_force_left_ev_angstrom": 0.063, "quench_ps": 13.8, "structure_from_learned_potential": {"lattice_angstrom": [[10.88, 0.0, 0.0], [0.0, 10.88, 0.0], [0.0, 0.0, 31.024]], "sites_fractional": [["Si", 0.0171, 0.0242, 0.4371], ["Si", 0.2228, 0.2274, 0.434], ["Si", 0.9726, 0.4736, 0.4401], ["Si", 0.2646, 0.771, 0.4404], ["Si", 0.4705, 0.9739, 0.4321], ["Si", 0.7528, 0.2763, 0.4441], ["Si", 0.516, 0.5152, 0.4423], ["Si", 0.7226, 0.7251, 0.4385], ["Si", 0.1131, 0.3714, 0.3937], ["Si", 0.367, 0.1215, 0.3915], ["Si", 0.1212, 0.8743, 0.3954], ["Si", 0.3699, 0.6214, 0.3982], ["Si", 0.6197, 0.377, 0.3954], ["Si", 0.8627, 0.1287, 0.3987], ["Si", 0.619, 0.8661, 0.393], ["Si", 0.8713, 0.6212, 0.3963], ["Si", 0.9909, 0.245, 0.3508], ["Si", 0.2444, 0.9954, 0.3492], ["Si", 0.9968, 0.7473, 0.3522], ["Si", 0.2463, 0.4978, 0.3526], ["Si", 0.4984, 0.249, 0.3513], ["Si", 0.747, 0.9983, 0.3525], ["Si", 0.4936, 0.7419, 0.3505], ["Si", 0.7478, 0.4983, 0.3509], ["Si", 0.125, 0.125, 0.3068], ["Si", 0.375, 0.375, 0.3068], ["Si", 0.125, 0.625, 0.3068], ["Si", 0.375, 0.875, 0.3068], ["Si", 0.625, 0.125, 0.3068], ["Si", 0.875, 0.375, 0.3068], ["Si", 0.625, 0.625, 0.3068], ["Si", 0.875, 0.875, 0.3068], ["Si", 0.0, 0.0, 0.263], ["Si", 0.25, 0.25, 0.263], ["Si", 0.0, 0.5, 0.263], ["Si", 0.25, 0.75, 0.263], ["Si", 0.5, 0.0, 0.263], ["Si", 0.75, 0.25, 0.263], ["Si", 0.5, 0.5, 0.263], ["Si", 0.75, 0.75, 0.263], ["Si", 0.125, 0.375, 0.2192], ["Si", 0.375, 0.125, 0.2192], ["Si", 0.125, 0.875, 0.2192], ["Si", 0.375, 0.625, 0.2192], ["Si", 0.625, 0.375, 0.2192], ["Si", 0.875, 0.125, 0.2192], ["Si", 0.625, 0.875, 0.2192], ["Si", 0.875, 0.625, 0.2192], ["Si", 0.0, 0.25, 0.1753], ["Si", 0.25, 0.0, 0.1753], ["Si", 0.0, 0.75, 0.1753], ["Si", 0.25, 0.5, 0.1753], ["Si", 0.5, 0.25, 0.1753], ["Si", 0.75, 0.0, 0.1753], ["Si", 0.5, 0.75, 0.1753], ["Si", 0.75, 0.5, 0.1753], ["Si", 0.125, 0.125, 0.1315], ["Si", 0.375, 0.375, 0.1315], ["Si", 0.125, 0.625, 0.1315], ["Si", 0.375, 0.875, 0.1315], ["Si", 0.625, 0.125, 0.1315], ["Si", 0.875, 0.375, 0.1315], ["Si", 0.625, 0.625, 0.1315], ["Si", 0.875, 0.875, 0.1315], ["Si", 0.9988, 0.0051, 0.0881], ["Si", 0.2494, 0.2515, 0.0851], ["Si", 0.0059, 0.4991, 0.0865], ["Si", 0.2499, 0.7475, 0.0866], ["Si", 0.5024, 0.0014, 0.0872], ["Si", 0.7476, 0.2529, 0.086], ["Si", 0.5011, 0.5044, 0.0859], ["Si", 0.7487, 0.7491, 0.0865], ["Si", 0.1298, 0.3804, 0.0383], ["Si", 0.3842, 0.1295, 0.0422], ["Si", 0.1254, 0.8809, 0.0458], ["Si", 0.3764, 0.6277, 0.0399], ["Si", 0.6343, 0.3893, 0.0408], ["Si", 0.8766, 0.1292, 0.0424], ["Si", 0.6236, 0.8762, 0.0421], ["Si", 0.8845, 0.6295, 0.0442], ["Si", 0.9803, 0.2727, 0.9967], ["Si", 0.271, 0.9835, 0.0025], ["Si", 0.9853, 0.777, 0.0006], ["Si", 0.2803, 0.4829, 0.9917], ["Si", 0.4924, 0.2773, 0.9991], ["Si", 0.7727, 0.9804, 0.0002], ["Si", 0.4773, 0.7783, 0.996], ["Si", 0.7891, 0.4948, 0.9957], ["O", 0.3684, 0.8795, 0.9859], ["O", 0.258, 0.5296, 0.9434], ["O", 0.0027, 0.5111, 0.5661], ["O", 0.3866, 0.284, 0.7704], ["O", 0.5452, 0.0415, 0.4699], ["O", 0.9589, 0.971, 0.482], ["O", 0.6609, 0.7906, 0.6194], ["Ti", 0.8727, 0.8769, 0.5178], ["Ti", 0.4617, 0.8768, 0.7612], ["O", 0.9695, 0.1162, 0.7032], ["Ti", 0.05, 0.4961, 0.7508], ["O", 0.473, 0.33, 0.8663], ["Ho", 0.6053, 0.3978, 0.5415], ["O", 0.3688, 0.2485, 0.684], ["O", 0.4699, 0.6494, 0.6479], ["O", 0.6776, 0.2464, 0.4894], ["Ho", 0.4742, 0.2088, 0.6186], ["O", 0.2369, 0.7124, 0.6932], ["O", 0.7319, 0.0321, 0.9525], ["Ti", 0.8003, 0.0779, 0.6971], ["Ti", 0.882, 0.5534, 0.6055], ["Ho", 0.0593, 0.7916, 0.7202], ["Ti", 0.1164, 0.6262, 0.5239], ["Ti", 0.3407, 0.9726, 0.5832], ["O", 0.6612, 0.2282, 0.7976], ["O", 0.491, 0.5685, 0.5735], ["O", 0.9283, 0.4052, 0.6321], ["O", 0.9401, 0.1858, 0.7966], ["O", 0.3699, 0.8754, 0.4514], ["O", 0.972, 0.488, 0.8022], ["O", 0.7782, 0.7827, 0.483], ["O", 0.8485, 0.8119, 0.6906], ["O", 0.6383, 0.1983, 0.5724], ["O", 0.2861, 0.2955, 0.4741], ["Ti", 0.3391, 0.6124, 0.5938], ["Ti", 0.6038, 0.0981, 0.521], ["Ho", 0.3653, 0.5271, 0.8846], ["Ti", 0.8975, 0.6341, 0.8176], ["Ti", 0.2652, 0.0925, 0.8413], ["O", 0.5514, 0.4907, 0.9172], ["O", 0.7335, 0.6108, 0.8339], ["O", 0.0433, 0.5317, 0.4813], ["O", 0.7556, 0.5845, 0.6584], ["O", 0.7464, 0.3103, 0.8762], ["O", 0.7369, 0.0042, 0.53], ["Ti", 0.5084, 0.8389, 0.6409], ["Ti", 0.3795, 0.4607, 0.7671], ["O", 0.9616, 0.3661, 0.7265], ["Ti", 0.8175, 0.8364, 0.632], ["O", 0.1865, 0.9353, 0.5615], ["O", 0.9724, 0.6019, 0.7119], ["O", 0.8774, 0.3761, 0.984], ["O", 0.0823, 0.923, 0.6434], ["Ti", 0.044, 0.0999, 0.7609], ["Ti", 0.2674, 0.6913, 0.8058], ["Ho", 0.8235, 0.117, 0.5865], ["O", 0.9026, 0.2723, 0.5499], ["O", 0.1277, 0.6701, 0.7742], ["O", 0.2016, 0.9713, 0.8717], ["O", 0.8687, 0.7357, 0.771], ["O", 0.9667, 0.7306, 0.8549], ["O", 0.1229, 0.1241, 0.4503], ["O", 0.4819, 0.4528, 0.4879], ["O", 0.2453, 0.6961, 0.863], ["Ti", 0.3857, 0.6624, 0.702], ["O", 0.0014, 0.1725, 0.6189], ["Ti", 0.8122, 0.98, 0.9038], ["O", 0.4498, 0.0484, 0.5493], ["O", 0.1937, 0.0678, 0.7076], ["O", 0.4328, 0.1116, 0.8319], ["Ti", 0.797, 0.2183, 0.8298], ["O", 0.9006, 0.9183, 0.5801], ["Ti", 0.0754, 0.8334, 0.5868], ["O", 0.4027, 0.4888, 0.7068], ["Ti", 0.2675, 0.389, 0.6786], ["Ti", 0.8014, 0.6521, 0.7123], ["Ti", 0.5991, 0.3405, 0.907], ["O", 0.7828, 0.2313, 0.6753], ["O", 0.5019, 0.6503, 0.8505], ["O", 0.7834, 0.0619, 0.8509], ["O", 0.0552, 0.734, 0.9581], ["O", 0.5319, 0.7379, 0.9508], ["O", 0.935, 0.714, 0.6163], ["Ti", 0.1294, 0.0869, 0.65], ["Ti", 0.6067, 0.5514, 0.624], ["O", 0.6225, 0.6202, 0.4529], ["O", 0.2847, 0.4869, 0.6299], ["O", 0.6725, 0.615, 0.7433], ["O", 0.4855, 0.999, 0.6324], ["O", 0.5597, 0.2432, 0.9531], ["O", 0.8739, 0.8736, 0.9856], ["Ti", 0.3009, 0.3683, 0.527], ["O", 0.207, 0.0358, 0.9585], ["O", 0.2923, 0.5117, 0.8142], ["O", 0.414, 0.6555, 0.7644], ["O", 0.2024, 0.4315, 0.7351], ["O", 0.3193, 0.8561, 0.7898], ["O", 0.1328, 0.291, 0.6675], ["O", 0.1751, 0.6975, 0.5828], ["O", 0.271, 0.1006, 0.618], ["O", 0.0276, 0.2124, 0.9513], ["Ti", 0.1121, 0.1034, 0.9176], ["O", 0.2066, 0.718, 0.4845], ["O", 0.5747, 0.3964, 0.6264], ["O", 0.0007, 0.7629, 0.5323], ["O", 0.444, 0.0405, 0.7426], ["O", 0.5964, 0.8224, 0.7901], ["O", 0.3778, 0.3678, 0.9867], ["O", 0.7372, 0.0211, 0.7453], ["Ho", 0.6592, 0.6682, 0.9053], ["O", 0.4748, 0.8212, 0.7024], ["Ti", 0.5874, 0.6224, 0.8017], ["Ti", 0.5028, 0.2559, 0.8143], ["Ho", 0.7845, 0.9057, 0.7988], ["O", 0.7556, 0.843, 0.8826], ["O", 0.1679, 0.3051, 0.5535], ["Ti", 0.9498, 0.2908, 0.6766], ["O", 0.4254, 0.3102, 0.5588], ["O", 0.7339, 0.5332, 0.5775], ["O", 0.0037, 0.946, 0.7679], ["O", 0.2667, 0.5343, 0.5402], ["O", 0.3858, 0.8083, 0.5989], ["O", 0.8624, 0.3777, 0.4551], ["O", 0.1952, 0.2024, 0.8778], ["O", 0.7735, 0.0017, 0.6449], ["Ho", 0.1043, 0.8024, 0.8969], ["Ti", 0.3262, 0.1476, 0.7337], ["O", 0.9829, 0.9876, 0.9059], ["Ti", 0.0205, 0.3326, 0.5798], ["O", 0.2039, 0.1273, 0.7849], ["O", 0.5318, 0.4556, 0.7933], ["O", 0.7633, 0.5675, 0.9522]]}, "structure_after_r2scan": {"lattice_angstrom": [[10.88, 0.0, 0.0], [0.0, 10.88, 0.0], [0.0, 0.0, 31.024]], "sites_fractional": [["Si", 0.0206, 0.0254, 0.4374], ["Si", 0.2237, 0.2267, 0.4342], ["Si", 0.9731, 0.4734, 0.4399], ["Si", 0.2668, 0.7723, 0.44], ["Si", 0.4716, 0.9719, 0.433], ["Si", 0.7566, 0.2774, 0.4437], ["Si", 0.5179, 0.5157, 0.443], ["Si", 0.723, 0.7232, 0.439], ["Si", 0.1148, 0.3714, 0.3943], ["Si", 0.3698, 0.1219, 0.3928], ["Si", 0.1223, 0.8751, 0.3958], ["Si", 0.3712, 0.6211, 0.399], ["Si", 0.6206, 0.3775, 0.3962], ["Si", 0.8648, 0.1281, 0.3993], ["Si", 0.6205, 0.8659, 0.394], ["Si", 0.872, 0.6217, 0.3968], ["Si", 0.992, 0.2455, 0.3509], ["Si", 0.2462, 0.9967, 0.3496], ["Si", 0.9976, 0.7479, 0.3522], ["Si", 0.2471, 0.4983, 0.3525], ["Si", 0.4994, 0.2494, 0.3514], ["Si", 0.7477, 0.9983, 0.3526], ["Si", 0.4945, 0.7423, 0.3508], ["Si", 0.7484, 0.4985, 0.351], ["Si", 0.125, 0.125, 0.3068], ["Si", 0.375, 0.375, 0.3068], ["Si", 0.125, 0.625, 0.3068], ["Si", 0.375, 0.875, 0.3068], ["Si", 0.625, 0.125, 0.3068], ["Si", 0.875, 0.375, 0.3068], ["Si", 0.625, 0.625, 0.3068], ["Si", 0.875, 0.875, 0.3068], ["Si", 0.0, 0.0, 0.263], ["Si", 0.25, 0.25, 0.263], ["Si", 0.0, 0.5, 0.263], ["Si", 0.25, 0.75, 0.263], ["Si", 0.5, 0.0, 0.263], ["Si", 0.75, 0.25, 0.263], ["Si", 0.5, 0.5, 0.263], ["Si", 0.75, 0.75, 0.263], ["Si", 0.125, 0.375, 0.2192], ["Si", 0.375, 0.125, 0.2192], ["Si", 0.125, 0.875, 0.2192], ["Si", 0.375, 0.625, 0.2192], ["Si", 0.625, 0.375, 0.2192], ["Si", 0.875, 0.125, 0.2192], ["Si", 0.625, 0.875, 0.2192], ["Si", 0.875, 0.625, 0.2192], ["Si", 0.0, 0.25, 0.1753], ["Si", 0.25, 0.0, 0.1753], ["Si", 0.0, 0.75, 0.1753], ["Si", 0.25, 0.5, 0.1753], ["Si", 0.5, 0.25, 0.1753], ["Si", 0.75, 0.0, 0.1753], ["Si", 0.5, 0.75, 0.1753], ["Si", 0.75, 0.5, 0.1753], ["Si", 0.125, 0.125, 0.1315], ["Si", 0.375, 0.375, 0.1315], ["Si", 0.125, 0.625, 0.1315], ["Si", 0.375, 0.875, 0.1315], ["Si", 0.625, 0.125, 0.1315], ["Si", 0.875, 0.375, 0.1315], ["Si", 0.625, 0.625, 0.1315], ["Si", 0.875, 0.875, 0.1315], ["Si", 0.0002, 0.0034, 0.0886], ["Si", 0.2507, 0.2505, 0.0853], ["Si", 0.0069, 0.4977, 0.0868], ["Si", 0.2515, 0.7462, 0.0871], ["Si", 0.5033, 0.0002, 0.0873], ["Si", 0.7487, 0.2516, 0.0866], ["Si", 0.5019, 0.5027, 0.0864], ["Si", 0.7502, 0.7479, 0.0869], ["Si", 0.1318, 0.3795, 0.0385], ["Si", 0.3848, 0.1281, 0.0421], ["Si", 0.1271, 0.8793, 0.0466], ["Si", 0.378, 0.6259, 0.0406], ["Si", 0.6358, 0.3876, 0.0417], ["Si", 0.8775, 0.1269, 0.0432], ["Si", 0.6255, 0.8746, 0.0425], ["Si", 0.8851, 0.6272, 0.0447], ["Si", 0.9816, 0.27, 0.9989], ["Si", 0.2739, 0.979, 0.0038], ["Si", 0.9885, 0.7742, 0.0024], ["Si", 0.2825, 0.4825, 0.9931], ["Si", 0.4937, 0.2772, 0.0007], ["Si", 0.776, 0.9774, 0.0015], ["Si", 0.4807, 0.7745, 0.9976], ["Si", 0.7902, 0.4906, 0.9973], ["O", 0.3705, 0.8746, 0.9873], ["O", 0.2626, 0.5294, 0.9442], ["O", 0.0035, 0.5071, 0.5667], ["O", 0.3928, 0.28, 0.7722], ["O", 0.5457, 0.0348, 0.4728], ["O", 0.9643, 0.9702, 0.483], ["O", 0.6684, 0.7923, 0.6214], ["Ti", 0.8759, 0.8768, 0.5178], ["Ti", 0.4666, 0.8714, 0.7618], ["O", 0.9751, 0.1115, 0.704], ["Ti", 0.0566, 0.4901, 0.7528], ["O", 0.4747, 0.3253, 0.8678], ["Ho", 0.6074, 0.3945, 0.5407], ["O", 0.375, 0.2435, 0.6851], ["O", 0.4746, 0.645, 0.649], ["O", 0.6811, 0.2445, 0.4897], ["Ho", 0.4765, 0.2007, 0.6166], ["O", 0.2402, 0.7092, 0.6969], ["O", 0.7374, 0.0275, 0.9528], ["Ti", 0.8062, 0.0776, 0.6984], ["Ti", 0.8847, 0.5486, 0.606], ["Ho", 0.0599, 0.785, 0.7247], ["Ti", 0.12, 0.6258, 0.5226], ["Ti", 0.346, 0.9684, 0.5837], ["O", 0.663, 0.2154, 0.7987], ["O", 0.4959, 0.5576, 0.5755], ["O", 0.9382, 0.4048, 0.634], ["O", 0.9439, 0.1819, 0.7975], ["O", 0.3711, 0.8752, 0.4537], ["O", 0.9771, 0.4847, 0.8039], ["O", 0.7824, 0.7817, 0.4835], ["O", 0.857, 0.8064, 0.6916], ["O", 0.6452, 0.1981, 0.5735], ["O", 0.2869, 0.2942, 0.4752], ["Ti", 0.341, 0.6063, 0.5941], ["Ti", 0.6106, 0.0991, 0.5207], ["Ho", 0.3703, 0.5233, 0.8864], ["Ti", 0.9064, 0.6324, 0.8195], ["Ti", 0.2665, 0.0889, 0.8426], ["O", 0.5537, 0.488, 0.9176], ["O", 0.7413, 0.6097, 0.8356], ["O", 0.0445, 0.5307, 0.4819], ["O", 0.7565, 0.5779, 0.6601], ["O", 0.7492, 0.3024, 0.8768], ["O", 0.7441, 0.0054, 0.5308], ["Ti", 0.5131, 0.8339, 0.6414], ["Ti", 0.3901, 0.4568, 0.7685], ["O", 0.9717, 0.3597, 0.7283], ["Ti", 0.8251, 0.837, 0.6329], ["O", 0.1933, 0.9293, 0.562], ["O", 0.9769, 0.5966, 0.7145], ["O", 0.8783, 0.3718, 0.9851], ["O", 0.0843, 0.9213, 0.6435], ["Ti", 0.0484, 0.0979, 0.762], ["Ti", 0.2741, 0.6864, 0.8076], ["Ho", 0.8286, 0.1139, 0.5864], ["O", 0.9084, 0.2671, 0.5507], ["O", 0.132, 0.6656, 0.777], ["O", 0.2053, 0.9644, 0.8709], ["O", 0.8794, 0.7364, 0.7734], ["O", 0.9785, 0.7218, 0.8581], ["O", 0.1249, 0.1249, 0.4526], ["O", 0.4828, 0.4514, 0.4889], ["O", 0.2541, 0.6926, 0.8647], ["Ti", 0.3899, 0.6581, 0.7031], ["O", 0.0054, 0.1728, 0.6207], ["Ti", 0.8179, 0.9729, 0.905], ["O", 0.4551, 0.0536, 0.5528], ["O", 0.2001, 0.0638, 0.7083], ["O", 0.4356, 0.1052, 0.8343], ["Ti", 0.7994, 0.2122, 0.8306], ["O", 0.905, 0.9169, 0.5809], ["Ti", 0.0801, 0.829, 0.5866], ["O", 0.4093, 0.4844, 0.7083], ["Ti", 0.2742, 0.3839, 0.68], ["Ti", 0.8067, 0.6468, 0.7122], ["Ti", 0.6026, 0.3376, 0.9082], ["O", 0.7896, 0.233, 0.6787], ["O", 0.5083, 0.6466, 0.852], ["O", 0.7914, 0.0553, 0.8516], ["O", 0.0573, 0.7307, 0.9595], ["O", 0.5352, 0.7341, 0.9519], ["O", 0.9351, 0.709, 0.6166], ["Ti", 0.1339, 0.0824, 0.6511], ["Ti", 0.606, 0.5379, 0.6256], ["O", 0.624, 0.6196, 0.4559], ["O", 0.2881, 0.4842, 0.6314], ["O", 0.6803, 0.6183, 0.7452], ["O", 0.4896, 0.994, 0.634], ["O", 0.5616, 0.243, 0.9542], ["O", 0.8766, 0.8701, 0.9871], ["Ti", 0.3068, 0.3683, 0.5268], ["O", 0.21, 0.0261, 0.9584], ["O", 0.3015, 0.5086, 0.8158], ["O", 0.4218, 0.6514, 0.7654], ["O", 0.2097, 0.4274, 0.7366], ["O", 0.3253, 0.8501, 0.7904], ["O", 0.14, 0.2846, 0.6704], ["O", 0.179, 0.6938, 0.5858], ["O", 0.2758, 0.0946, 0.619], ["O", 0.0305, 0.2066, 0.9535], ["Ti", 0.113, 0.099, 0.9196], ["O", 0.2092, 0.7175, 0.4848], ["O", 0.5709, 0.385, 0.6307], ["O", 0.0056, 0.7606, 0.5336], ["O", 0.4489, 0.0356, 0.7442], ["O", 0.6012, 0.8203, 0.7919], ["O", 0.3803, 0.3675, 0.9873], ["O", 0.7452, 0.0158, 0.7464], ["Ho", 0.6624, 0.6643, 0.9077], ["O", 0.4803, 0.8163, 0.7032], ["Ti", 0.5951, 0.6204, 0.8036], ["Ti", 0.5058, 0.2471, 0.8166], ["Ho", 0.787, 0.9016, 0.7999], ["O", 0.7603, 0.8364, 0.8836], ["O", 0.1753, 0.3066, 0.5559], ["Ti", 0.9566, 0.2874, 0.6775], ["O", 0.4309, 0.3086, 0.559], ["O", 0.7348, 0.5194, 0.5798], ["O", 0.0114, 0.9434, 0.77], ["O", 0.2713, 0.5344, 0.541], ["O", 0.3934, 0.8037, 0.5986], ["O", 0.8638, 0.3789, 0.4572], ["O", 0.1966, 0.197, 0.8792], ["O", 0.7816, 0.003, 0.6459], ["Ho", 0.1138, 0.7979, 0.8999], ["Ti", 0.3316, 0.1436, 0.7344], ["O", 0.9888, 0.9791, 0.9073], ["Ti", 0.0255, 0.3306, 0.5803], ["O", 0.2081, 0.1253, 0.7856], ["O", 0.5413, 0.4536, 0.7946], ["O", 0.764, 0.5611, 0.953]]}, "definitions": "The barrier for holes is the channel's valence edge less the insulator's, and that for electrons is the insulator's conduction edge less the channel's. By our own rule, the glass's valence edge passes over one filled level for every 20 anions, which in oxides usually puts it 0.2 to 0.7 eV under the highest, and with nitrogen can put it further. Its conduction edge passes over up to as many empty levels that are spread over fewer than ten atoms.", "notes_on_the_results": {"why_null": "Most of this design's stacks have no gap, so charge can cross their interfaces and pin the line-up. The mean barriers are left null, as are those of each stack with no gap."}, "run_times": ["r²SCAN and HSE06 on the channel's crystal in our DFT code (8 atoms): 26 s on 16 vCPUs (Intel Xeon).", "melt, quench and vibrations of the glass with PET-MAD, 6 runs (116 atoms): 2,146 to 2,711 s each on 4 vCPUs (AMD EPYC).", "r²SCAN relaxation of the glass in our DFT code, 6 runs (116 atoms): 405 to 907 s each on 16 vCPUs (AMD EPYC, Intel Xeon).", "levels of the glass in our DFT code, once with HSE06 and twice with dielectric-dependent PBE0, 6 runs (116 atoms): 540 to 1,099 s each on 16 vCPUs (AMD EPYC, Intel Xeon).", "melt and quench of the insulator on the channel with PET-MAD, 10 runs (220 atoms): 567 to 1,197 s each on 16 vCPUs (AMD EPYC, Intel Xeon).", "r²SCAN relaxation of the stack in our DFT code, 10 runs (220 atoms): 163 to 429 s each on 16 vCPUs (AMD EPYC, Intel Xeon)."]}